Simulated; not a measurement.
{"title": "Dissociative adsorption, on bare monoclinic ZrO₂(-111): ZrCp(NMe₂)₃ dissociates at its bond to NMe₂", "sort": "dissociative adsorption", "process": "Steps of this sort occur in chemical vapour and atomic layer deposition. These molecules and this surface are one of many combinations that were calculated for comparison, and need not be a working process.", "equation": "ZrCp(NMe₂)₃ → Zr(C₅H₅)(NMe₂)₂* + NMe₂*", "notation": "A star marks what is bound to the surface. Cp is cyclopentadienyl and NMe₂ is dimethylamido.", "surface": "bare monoclinic ZrO₂(-111)", "molecules": ["ZrCp(NMe₂)₃, (cyclopentadienyl)tris(dimethylamido)zirconium"], "series": [{"series": "on several surfaces: ZrCp(NMe₂)₃ dissociates at its bond to NMe₂", "what_changes": "the surface", "here": "bare monoclinic ZrO₂(-111)"}, {"series": "on bare monoclinic ZrO₂(-111): a precursor of Zr dissociates at its bond to NMe₂", "what_changes": "the rest of the precursor", "here": "ZrCp(NMe₂)₃"}], "method": {"slab": "The slab was cut from the bulk crystal, with 3 trilayers, of which the lowest is held. Its back is bare and relaxed. The cell has r²SCAN+rVV10's own lattice constants. For this record DFT relaxed all but the 36 held atoms of the slab's 108 (Zr₃₆O₇₂), in a periodic cell of 11.97 by 12.18 Å at 114° (1.33 nm²) that is 27.5 Å high. Any DFT that went into making the slab beforehand, as for its lattice constants, was done in our DFT code, another plane-wave PAW code.", "dft": "Plane-wave PAW DFT in VASP 6.6.1, with a cutoff of 500 eV, the Γ point alone, Gaussian smearing of 0.01 eV and a dipole correction. Each gas is one molecule in a box, at the same cutoff. The PAW datasets are VASP's C_GW_new, H_GW, N_GW_new, O_GW_new and Zr_sv_GW, whose projectors are applied in real space on slabs. Structures were converged on r²SCAN+rVV10's own forces, to 0.03 eV/Å unless a doubt says otherwise, by our optimiser, in which a learned potential only chooses the next point. Each energy is then a single point from a fresh start, with its total moment held at a whole number. Where a closed shell on a slab had orbitals that polarise easily, or a narrow gap, a start with opposed moments was tried too, and a triplet if that won, if the gap was narrow or, in r²SCAN+rVV10, if one atom had filled and empty levels close together. A molecule with a small gap was tried at other total moments. Other methods began from r²SCAN+rVV10's moments, and on a slab kept an open shell's total. The lowest state is given, and that search can miss a lower one. The values in HSE06-D3(BJ), rev-vdW-DF2 and RPBE are such single points on r²SCAN+rVV10's structures, and not those methods' own minima or saddles. RPBE has no dispersion term, so can put a state that dispersion binds, as it does a large adsorbed molecule, far too high. Short launches in RPBE start each run, seed its spins, and print the charges of r²SCAN+rVV10's orbitals, which they then hold still. Their energies and forces, of which VASP can warn, aren't used.", "search": "Paths were searched with the potential PET-MAD (PET-MAD-S 1.6, learned from r²SCAN without spin), with D3(BJ) added. From 16 choices of reacting atoms it relaxed 288 poses with the bonds half made, tried to climb from 35 of them to saddles, and drove the bonds from 20 other starts, and found 8 paths, repeats included. The choices were of these sorts: with the molecule's Zr brought to an O atom bonded to two Zr, and its N to a Zr atom bonded to six O, across the bond between those; with the molecule's Zr brought to an O atom bonded to two Zr, and its N to a Zr atom bonded to six O; with the molecule's Zr brought to an O atom bonded to three Zr, and its N to a Zr atom bonded to six O, across the bond between those; with the molecule's Zr brought to an O atom bonded to three Zr, and its N to a Zr atom bonded to six O; with the molecule's Zr brought to an O atom bonded to four Zr, and its N to a Zr atom bonded to six O; with the molecule's Zr brought to an O atom bonded to four Zr, and its N to a Zr atom bonded to six O, across the bond between those. A second learned potential made 182 further searches for saddles and relaxed 200 poses of the adsorbed gas. 4 of the lowest paths were then tried in DFT. The record gives one that runs downhill from the gas if there is one, and otherwise the lowest, preferring those without side reactions. Each saddle has a negative curvature in DFT, and was followed down on both sides. A lower path, or another reaction altogether, may exist. Any barrier between the gas and the path's start wasn't searched for in DFT."}, "known_errors": ["This sort of step missed our check against measurements. Against 2 measured activation energies of water's and methanol's sticking on Si(001), with zero-point terms added, r²SCAN+rVV10 was off by 0.45 eV on average (123% of their mean size), and too low in each. On the same structures the error was 0.27 eV (74%) in HSE06-D3(BJ), 0.33 eV (92%) in rev-vdW-DF2, 0.15 eV (40%) in RPBE. An apparent activation energy of sticking is only a rough measure of the saddle's energy from the gas. No precursor was checked. These checks, and any counts of repeated searches, are from calculations in our DFT code, another code. On our DFT code's structures for 81 cases, VASP's barriers and energies differed from that code's by a mean 0.016 eV in r²SCAN+rVV10 (1.4% of their mean size), by 0.009 eV or less in HSE06-D3(BJ) and RPBE (under 1%), and by 0.031 eV in rev-vdW-DF2 (3%). In the 38 quickest of 64 cases that were repeated whole, r²SCAN+rVV10's values differed by a median 0.013 eV (1%). But three of those searches ended with another path or site, and had values up to fourfold, or 1.5 eV, apart.", "In 97 random steps of this kind, searched with one potential, a second search with twice the tries found a path more than 0.1 eV lower, or one with no barrier, in 16, where barriers averaged 0.9 eV. Three slower ones hadn't ended, and neither search can find a mechanism that wasn't among its routes.", "In our DFT code, a finer k-mesh moved barriers and reaction energies by under 0.01 eV on average (under 1%), and by 0.17 eV at most.", "Energies are electronic ones, extrapolated to no smearing, with no zero-point, thermal or entropy terms and no spin–orbit coupling. They hold for this slab and coverage, and the slab's size wasn't varied for this case."], "doubts": ["Some of these results are doubtful; see the notes after them."], "reacting_bonds": {"site_and_mechanism": "with the molecule's Zr brought to an O atom bonded to two Zr, and its N to a Zr atom bonded to six O, across the bond between those", "bonds_to_form": ["Zr109–O107", "N121–Zr97"], "bonds_to_break": ["Zr109–N121"], "bonds_free_to_break_or_stay": ["O107–Zr97"]}, "outcome": "One saddle was found on the path.", "values": [{"quantity": "barrier", "definition": "The energy of the saddle less that of the adsorbed complex. The path itself starts 0.56 eV above the latter, and no barrier between those two was calculated.", "eV": null}, {"quantity": "saddle's energy from the gas", "definition": "The energy of the saddle less that of the reactants apart. It's negative where the saddle lies below the gas's level.", "eV": null}, {"quantity": "reverse barrier", "definition": "The energy of the saddle less that of the path's end.", "eV": null}, {"quantity": "largest rise", "definition": "Each method's own largest rise from one state to a later one, between the reactants and the products, among the states that it calculated. In r²SCAN+rVV10 it's from the adsorbed complex to the saddle.", "eV": null}, {"quantity": "adsorption energy", "definition": "The energy of the adsorbed complex less that of the reactants apart. It's negative where the gas binds, before it reacts. Only places near the reacting sites were searched.", "eV": {"r²SCAN+rVV10": -2.99, "HSE06-D3(BJ)": -3.22, "rev-vdW-DF2": -2.47, "RPBE": 0.96}, "agreement": "The slab's 3 methods with dispersion agree on the sign, and span 0.75 eV, or 25% of r²SCAN+rVV10's value. RPBE, without dispersion, has the opposite sign to r²SCAN+rVV10."}, {"quantity": "reaction energy", "definition": "The energy of the path's end less that of the reactants apart. It's negative where the step releases energy. The product is the minimum in which this path ends, and may not be the lowest.", "eV": {"r²SCAN+rVV10": -3.18, "HSE06-D3(BJ)": -3.52, "rev-vdW-DF2": -2.69, "RPBE": 0.76}, "agreement": "The slab's 3 methods with dispersion agree on the sign, and span 0.83 eV, or 26% of r²SCAN+rVV10's value. RPBE, without dispersion, has the opposite sign to r²SCAN+rVV10."}, {"quantity": "reaction energy to the lowest product found", "definition": "The same equation's energy, to the lowest product of a separate search over sites and conformers, which a learned potential proposed and DFT relaxed. No path to that product was calculated. This case's series take this value. Its route or site, before it relaxed: with the molecule's Zr brought to an O atom bonded to two Zr, and its N to a Zr atom bonded to six O. In it Zr93 is bonded to N121, O105, O86, O96, O81, O72 and O100; O107 is bonded to Zr109, Zr83 and Zr97; N121 is bonded to C122, C120 and Zr93.", "eV": {"r²SCAN+rVV10": -3.27, "HSE06-D3(BJ)": -3.63, "rev-vdW-DF2": -2.82, "RPBE": 0.49}, "agreement": "The slab's 3 methods with dispersion agree on the sign, and span 0.81 eV, or 25% of r²SCAN+rVV10's value. RPBE, without dispersion, has the opposite sign to r²SCAN+rVV10."}], "notes": ["Zr109–N121 parted between intermediate 1 and the path's end, along a rough scan that rose by 0.01 eV at most and stayed below the highest saddle.", "Where two minima follow each other on the path, the saddle between them wasn't located. They can differ in conformation or in bonding.", "So the search was repeated from another seed. It was less sound or not clearly better, so this record gives the first. The first's last energy is -3.18 eV.", "No rate is given, since the barrier or the vibrations that were calculated don't support one.", "HSE06-D3(BJ)'s exact exchange is on VASP's coarser grid (PRECFOCK = Fast). "], "states": {"about": "All of these are r²SCAN+rVV10's, unless a key names another method. An atom's number is its place in the cell, and a bonded neighbour is any atom within about 1.3 times the sum of the covalent radii, which at a saddle can be a mere contact. Energies count from the surface before the step, with any arriving gas far away. An imaginary wavenumber is from DFT's curvature along a direction that the optimiser's model gave, so its size is roughly a lower limit. A slab's gap and edges are those of the whole thin slab at its k-points, surface states and underside included, so they aren't the material's own. Where a molecule has no bound empty level, its LUMO is a state of its box. The dipole is the whole cell's, and is positive where its positive end is on top. Bader's charges are from VASP's smooth valence density, in basins that critic2 found, and in tests lay up to 0.23 e from those of our DFT code (about 6% of Si's, and 10% of H's). Bader's charges are left out where their basins were doubtful, and on a slab with covalent bonds between like atoms, where their signs can mislead. Hirshfeld's are on another scale, and are usually several times smaller. ", "in_order": [{"state": "the surface before the step", "is": "a minimum", "lengths_Å": {"O107–Zr97": 1.98}, "bonded_neighbours_Å": {"Zr97": "O107 1.98, O73 2.00, O94 2.13, O76 2.26, O103 2.27, O100 2.28", "O107": "Zr97 1.98, Zr83 1.98"}, "bader_charges_e": {"Zr97": 2.64, "O107": -1.21}, "hirshfeld_charges_e": {"O107": -0.5}, "gap_eV": {"r²SCAN+rVV10": 4.16, "HSE06-D3(BJ)": 5.25}, "band_edges_from_the_vacuum_eV": {"r²SCAN+rVV10": {"highest_filled": -6.88, "lowest_empty": -2.72}, "HSE06-D3(BJ)": {"highest_filled": -7.57, "lowest_empty": -2.32}}, "dipole_e_Å": 0.0}, {"state": "the arriving gas", "is": "a molecule of ZrC₁₁H₂₃N₃", "lengths_Å": {"Zr109–N121": 2.06}, "bonded_neighbours_Å": {"Zr109": "N121 2.06, N139 2.06, N130 2.07, C113 2.54, C114 2.56, C112 2.57, C111 2.59, C110 2.59", "N121": "C122 1.44, C120 1.46, Zr109 2.06"}, "hirshfeld_charges_e": {"N121": -0.26}, "homo_lumo_gap_eV": {"r²SCAN+rVV10": 3.53, "HSE06-D3(BJ)": 4.4}}, {"state": "the adsorbed complex", "is": "a minimum off the path, the lowest that was found with the gas whole, which may lie at another site", "energy_eV": -2.99, "lengths_Å": {"Zr109–N121": 2.37, "Zr109–O106": 2.2, "N130–Zr99": 2.32}, "bonded_neighbours_Å": {"Zr99": "O75 2.09, O96 2.10, O78 2.18, O105 2.18, O106 2.19, O102 2.29, N130 2.32", "O106": "Zr82 2.08, Zr99 2.19, Zr109 2.20", "Zr109": "N139 2.13, N130 2.30, N121 2.37, O106 2.20, O102 2.49, C114 2.55, C113 2.55, C110 2.60, C112 2.62, C111 2.64", "N121": "C122 1.46, C120 1.48, Zr109 2.37, Zr92 2.40", "N130": "C131 1.46, C129 1.47, Zr109 2.30, Zr99 2.32"}, "hirshfeld_charges_e": {"O106": -0.49, "N121": -0.25, "N130": -0.26}, "gap_eV": {"r²SCAN+rVV10": 2.64, "HSE06-D3(BJ)": 3.53}, "dipole_e_Å": 0.42, "other_bonds_since_the_reactants": "Zr90–C122, Zr90–H126, Zr92–N121, Zr99–N130, O102–Zr109 and O106–Zr109 formed"}, {"state": "the path's start", "is": "a minimum", "energy_eV": -2.43, "lengths_Å": {"Zr109–O107": 2.12, "N121–Zr97": 2.36, "Zr109–N121": 2.33, "O107–Zr97": 2.2}, "other_bonds_since_the_reactants": "Zr89–N139 formed"}, {"state": "the saddle", "is": "a saddle", "lengths_Å": {"Zr109–O107": 2.03, "N121–Zr97": 2.32, "Zr109–N121": 2.52, "O107–Zr97": 2.36}, "angles_deg": {"N121–Zr109–O107": 67, "Zr97–O107–Zr109": 111, "Zr109–N121–Zr97": 97, "O107–Zr97–N121": 66}, "bonded_neighbours_Å": {"Zr97": "O94 2.08, O73 2.10, O76 2.21, O103 2.21, O100 2.28, O107 2.36, N121 2.32", "O107": "Zr109 2.03, Zr83 2.11, Zr97 2.36", "Zr109": "O107 2.03, N130 2.21, N139 2.23, N121 2.52, C110 2.53, C111 2.59, C114 2.66, C112 2.72, C113 2.76", "N121": "C122 1.47, C120 1.47, Zr97 2.32, Zr109 2.52"}, "hirshfeld_charges_e": {"O107": -0.47, "N121": -0.25}, "gap_eV": {"r²SCAN+rVV10": 2.72, "HSE06-D3(BJ)": 3.65}, "dipole_e_Å": 0.59, "other_bonds_since_the_reactants": "Zr89–N139 formed"}, {"state": "intermediate 1", "is": "a minimum", "energy_eV": -2.27, "lengths_Å": {"Zr109–O107": 1.98, "N121–Zr97": 2.3, "Zr109–N121": 2.61, "O107–Zr97": 2.49}, "other_bonds_since_the_reactants": "Zr89–N139 and Zr92–N130 formed"}, {"state": "the path's end", "is": "a minimum", "energy_eV": -3.18, "lengths_Å": {"Zr109–O107": 2.01, "N121–Zr97": 2.15, "Zr109–N121": 4.46, "O107–Zr97": 2.3}, "bonded_neighbours_Å": {"Zr97": "O94 2.12, O76 2.20, O103 2.21, O73 2.21, O100 2.29, O107 2.30, N121 2.15", "O107": "Zr109 2.01, Zr83 2.13, Zr97 2.30", "Zr109": "O107 2.01, O104 2.16, N139 2.29, N130 2.38, C110 2.50, C111 2.51, C114 2.54, C112 2.56, C113 2.58", "N121": "C122 1.45, C120 1.46, Zr97 2.15"}, "hirshfeld_charges_e": {"O107": -0.47, "N121": -0.24}, "gap_eV": {"r²SCAN+rVV10": 2.27, "HSE06-D3(BJ)": 3.16}, "dipole_e_Å": 0.51, "other_bonds_since_the_reactants": "Zr89–N139, Zr92–N130 and O104–Zr109 formed"}]}, "structures": {"about": "Positions in Å of the reacting groups and the atoms that hold them, with the vacuum along +z. The slab is periodic in its plane, so two bonded atoms may be printed a cell apart. The minima and saddles are r²SCAN+rVV10's.", "the path's start": "O73 0.37 10.01 12.42; O76 -2.37 11.07 12.69; Zr83 2.15 9.23 13.32; Zr89 2.68 13.14 13.53; Zr92 5.21 10.71 13.64; O94 0.67 12.60 13.65; Zr97 -0.59 10.99 14.02; O100 -1.74 9.03 14.21; O103 -1.69 12.89 14.38; O104 4.03 9.12 14.26; O107 1.32 10.33 14.88; Zr109 1.55 11.24 16.79; C110 0.54 10.99 19.16; C111 0.39 12.38 18.93; C112 1.67 12.95 18.99; C113 2.62 11.93 19.21; C114 1.91 10.71 19.33; H115 -0.26 10.28 19.27; H116 -0.54 12.91 18.80; H117 1.90 14.00 18.92; H118 3.69 12.06 19.31; H119 2.35 9.74 19.53; C120 -0.70 9.29 16.72; N121 -0.68 10.72 16.36; C122 -1.85 11.35 16.97; H123 -0.45 9.12 17.77; H124 -1.70 8.87 16.55; H125 0.00 8.73 16.10; H126 -1.93 11.14 18.05; H127 -2.78 10.96 16.51; H128 -1.85 12.43 16.82; C129 4.45 10.25 17.38; N130 3.15 9.91 16.88; C131 2.94 8.49 16.91; H132 4.62 9.93 18.43; H133 5.23 9.74 16.77; H134 4.65 11.32 17.32; H135 3.79 7.95 16.46; H136 2.84 8.10 17.94; H137 2.04 8.20 16.35; C138 1.00 14.11 16.18; N139 2.19 13.27 15.94; C140 3.36 13.99 16.48; H141 1.03 15.05 15.60; H142 0.92 14.43 17.23; H143 0.07 13.56 15.97; H144 3.56 14.91 15.90; H145 3.19 14.34 17.51; H146 4.25 13.37 16.45", "the saddle": "O73 0.37 10.03 12.44; O76 -2.37 11.06 12.71; Zr83 2.15 9.19 13.27; Zr89 2.69 13.18 13.50; Zr92 5.17 10.72 13.73; O94 0.69 12.59 13.68; Zr97 -0.59 10.99 14.02; O100 -1.74 9.03 14.24; O103 -1.69 12.89 14.36; O104 4.04 9.03 14.09; O107 1.47 10.29 14.93; Zr109 1.88 11.30 16.64; C110 1.60 10.38 18.98; C111 0.71 11.48 18.95; C112 1.49 12.66 18.97; C113 2.85 12.29 19.03; C114 2.92 10.89 19.06; H115 1.33 9.33 19.03; H116 -0.36 11.44 18.97; H117 1.10 13.66 19.00; H118 3.70 12.96 19.05; H119 3.82 10.31 19.14; C120 -0.65 9.46 16.82; N121 -0.58 10.85 16.33; C122 -1.76 11.52 16.89; H123 -0.59 9.42 17.91; H124 -1.60 8.98 16.53; H125 0.16 8.85 16.39; H126 -1.92 11.27 17.95; H127 -2.69 11.21 16.38; H128 -1.70 12.61 16.80; C129 5.16 11.09 16.89; N130 3.92 10.49 16.41; C131 3.94 9.07 16.74; H132 5.33 10.95 17.97; H133 6.03 10.62 16.40; H134 5.20 12.15 16.67; H135 4.84 8.57 16.33; H136 3.98 8.89 17.83; H137 3.06 8.55 16.36; C138 0.92 14.09 16.17; N139 2.20 13.39 15.93; C140 3.24 14.26 16.49; H141 0.89 15.04 15.62; H142 0.81 14.37 17.22; H143 0.06 13.45 15.93; H144 3.29 15.22 15.94; H145 3.03 14.52 17.53; H146 4.22 13.78 16.44", "the path's end": "O73 0.34 9.97 12.42; O76 -2.40 11.04 12.71; Zr83 2.07 9.17 13.24; Zr89 2.67 13.13 13.53; Zr92 5.22 10.73 13.75; O94 0.66 12.56 13.64; Zr97 -0.69 10.98 14.10; O100 -1.71 8.93 14.10; O103 -1.70 12.94 14.32; O104 3.75 9.18 14.60; O107 1.30 10.21 14.93; Zr109 2.91 10.47 16.12; C110 1.72 8.97 17.72; C111 1.34 10.28 18.07; C112 2.47 10.94 18.60; C113 3.55 10.03 18.58; C114 3.09 8.81 18.03; H115 1.09 8.22 17.26; H116 0.37 10.72 17.91; H117 2.51 11.96 18.96; H118 4.56 10.25 18.92; H119 3.68 7.92 17.88; C120 -1.62 9.53 16.78; N121 -1.54 10.80 16.07; C122 -2.01 11.84 16.97; H123 -1.35 9.64 17.84; H124 -2.65 9.12 16.77; H125 -0.96 8.78 16.34; H126 -1.32 12.00 17.82; H127 -2.98 11.56 17.42; H128 -2.15 12.79 16.46; C129 6.06 11.70 16.73; N130 5.28 10.63 16.10; C131 5.89 9.39 16.60; H132 5.83 11.80 17.81; H133 7.13 11.48 16.64; H134 5.93 12.65 16.24; H135 6.91 9.27 16.22; H136 5.96 9.39 17.69; H137 5.32 8.50 16.31; C138 1.16 13.04 16.45; N139 2.50 12.72 15.94; C140 3.37 13.74 16.56; H141 0.83 14.03 16.09; H142 1.16 13.11 17.55; H143 0.42 12.30 16.17; H144 3.05 14.75 16.27; H145 3.32 13.70 17.66; H146 4.41 13.60 16.28"}, "notes_on_the_results": {"doubts": ["The path's start lies 0.56 eV above the adsorbed complex. No path up to it was converged, so a higher saddle may lie there. Or a much easier way may start from that complex.", "At the saddle none of the step's own bonds is clearly forming or breaking: each is either well beyond a bond's length or little changed by the unstable mode, in which H136 moves most. So it's either a very loose saddle or that of another motion on the way, such as a group's turning. Values that rest on it are this path's, and a better path may lie lower."]}, "run_times": ["search for the step's paths with the learned potential PET-MAD and D3(BJ), 2 runs (146 atoms): 8,127 to 8,590 s each on 16 vCPUs (AMD EPYC, Intel Xeon).", "first guesses at the step's saddles with the learned potential PET-MAD and D3(BJ), 2 runs (146 atoms): 531 to 745 s each on 16 vCPUs (AMD EPYC, Intel Xeon).", "searches for saddles and their ends with a learned potential, and not DFT, 6 runs (146 atoms): 20 to 516 s each on one shared H100.", "turning groups about their bonds, with no energies, 2 runs: 3 to 5 s each on 4 vCPUs (AMD EPYC).", "relaxations with a learned potential, and not DFT, 3 runs (146 atoms): 52 to 97 s each on one shared H100.", "checks of the proposed structures with the learned potential PET-MAD and D3(BJ), 3 runs (146 atoms): 26 to 714 s each on 8 vCPUs (AMD EPYC, Intel Xeon).", "r²SCAN+rVV10 relaxation in VASP, with the learned potential PET-MAD choosing the steps, 14 runs (108 to 146 atoms): 441 to 1,417 s each on 32 vCPUs (AMD EPYC, Intel Xeon).", "r²SCAN+rVV10 single point in VASP, after a rough start in RPBE, 23 runs (108 to 146 atoms): 378 to 2,294 s each on 32 vCPUs (AMD EPYC, Intel Xeon).", "r²SCAN+rVV10 relaxation of a molecule in VASP, with the learned potential PET-MAD choosing the steps (38 atoms): 7,371 s on 8 vCPUs (AMD EPYC).", "r²SCAN+rVV10 single point of a molecule in VASP, after a rough start in RPBE (38 atoms): 774 s on 8 vCPUs (AMD EPYC).", "r²SCAN+rVV10 search for saddles and their ends in VASP, with the learned potential PET-MAD choosing the steps, 2 runs (146 atoms): 12,501 to 37,065 s each on 32 vCPUs (Intel Xeon).", "search for the lowest product with the learned potential PET-MAD and D3(BJ) (146 atoms): 814 s on 16 vCPUs (AMD EPYC).", "rev-vdW-DF2 single point in VASP, after a rough start in RPBE, 9 runs (108 to 146 atoms): 338 to 1,168 s each on 16 vCPUs (AMD EPYC, Intel Xeon).", "RPBE single point in VASP, after a rough start in RPBE, 9 runs (108 to 146 atoms): 245 to 1,109 s each on 16 vCPUs (AMD EPYC, Intel Xeon).", "HSE06-D3(BJ) single point in VASP, after a rough start in RPBE, 9 runs (108 to 146 atoms): 1,000 to 1,649 s each on 32 vCPUs (AMD EPYC, Intel Xeon).", "rev-vdW-DF2 single point of a molecule in VASP, after a rough start in RPBE (38 atoms): 1,872 s on 8 vCPUs (Intel Xeon).", "RPBE single point of a molecule in VASP, after a rough start in RPBE (38 atoms): 665 s on 8 vCPUs (AMD EPYC).", "HSE06-D3(BJ) single point of a molecule in VASP, after a rough start in RPBE (38 atoms): 279 s on 8 vCPUs (AMD EPYC).", "r²SCAN+rVV10 force constants by finite differences in VASP, 8 runs (108 to 146 atoms): 5,940 to 23,381 s each on 32 vCPUs (AMD EPYC, Intel Xeon).", "r²SCAN+rVV10 force constants by finite differences in VASP, 2 runs (38 atoms): 6,520 to 10,396 s each on 8 vCPUs (AMD EPYC, Intel Xeon)."]}